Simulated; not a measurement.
{"fragment": "SiH2Cl", "formula": "SiH2Cl", "covered_by": "tmm*, 2 in the cell, or 2.1 a nm²", "abbreviations": {"tmm": "trimethylenemethane, C4H6"}, "face": "CsCl-type RuSi(110)", "about": "Part of a network of reactions for the thermal atomic layer deposition of RuSi on itself. The slab was cut from the crystal at rev-vdW-DF2's lattice (a = 2.931 Å), and is 6.3 Å thick, with its lowest 50% of atoms held and Ru and Si outermost. In rev-vdW-DF2 it had the lowest surface energy of 8 endings of 5 low-index faces that aren't polar, each in its smallest cell, at chemical potentials midway between those of the film's equilibria with its two neighbouring solids. In rev-vdW-DF2's tests of this slab with Cl, CO and an adatom, a finer k-mesh than the energies' moved an energy of adsorption by up to 0.03 eV (1.5%), a wider cell (where the site was the same) by 0.02 eV (1.1%), and more held layers by 0.04 eV (2.2%), where the percentages are of those energies' mean size. The film is taken to be this form of the crystal, though it may grow in another, or be amorphous.", "method": "Plane-wave PAW DFT in our DFT code. rev-vdW-DF2 made the structures and vibrations, from starts that learned potentials proposed, and r²SCAN+rVV10, optB88-vdW and RPBE are single points on those structures. optB88-vdW is close kin to rev-vdW-DF2, so their agreement shows little. RPBE has no dispersion, so it binds large fragments too weakly, to the slab and to each other. A star marks what is adsorbed. Energies are electronic, with no zero-point energy unless they say so. PET-MAD ran with D3 dispersion. The slab is Ru32Si32, with its lowest 32 atoms held, in a cell of 0.97 nm² by 22.5 Å, with a dipole correction. Its k-mesh is 2×2 shifted for structures and 3×3 for energies, which are extrapolated from a Gaussian smearing of 0.2 eV. Each energy had a search for lower electronic states. rev-vdW-DF2's also tested for a magnet, and the other methods have spin only where it found one. In a bond or a structure the slab's atoms are marked (s) and the layer's (l), and z is from the slab's highest atom under the layer alone. Atoms count as bonded within 1.22 times the sum of their covalent radii plus 0.1 Å, and hollows of different stacking aren't told apart. Wavenumbers are with the slab held still, so by the reduced mass the stretch of a bond to one of its atoms is too low, by up to about half where that atom is much the lighter. The layer is held still too, so the stretch of a heavy atom's bond to one of its light atoms can be several times too low. The layer's copies are spectators, and whatever the equation names is added to them. Every structure has that same count, which stay whole on the slab but are arranged anew, and its energy is taken against the layer alone, as its own search arranged it, which needn't be the lowest way. What is added can squeeze the spectators into the rest of a small cell, which can cost more than on a wide face at this coverage. Only a metal atom that is added, bare or in a complex, may bond to spectators, and not if one of its ligands is their like. Any other bond to one counts as another species, and so as another step. Whether such a layer would form, or last at a process's temperature, isn't tested here.", "the_layer_alone_in_rev-vdW-DF2": {"copies_by_their_bonds": {"C to 1 Ru (×2); C to 1 Si": 2}}, "known_errors": ["Against 9 binding energies of H, O and small molecules on Ru, Rh and Ir, derived from measurements, the mean absolute error was 0.33 eV (29% of the mean size) in rev-vdW-DF2, 0.49 (43%) in r²SCAN+rVV10, 0.33 (29%) in optB88-vdW and 0.29 (25%) in RPBE. In rev-vdW-DF2, all of them were too strong. RPBE's error is mostly that of NH₃ and two alkanes, which it binds too weakly or not at all. In rev-vdW-DF2, 7 differences between them of over 0.2 eV (0.61 on average) were 25% off, and 100% had the right sign. So rev-vdW-DF2 missed our pass mark (0.2 eV and 25%, with differences under 50% off and 85% right in sign). Trends between faces are barely tested. No measured case had a halogen, a precursor or a large ligand, or was on Mo or a compound.", "That check is of clean faces. Among spectators only two values were checked, water's binding among O on Ru and CO's barrier to burning among O on Rh (with 0.44 of a layer, against the measured 0.5), and the mean absolute error was 0.18 eV (20% of the mean size) in rev-vdW-DF2, 0.33 (37%) in r²SCAN+rVV10, 0.18 (21%) in optB88-vdW and 0.27 (30%) in RPBE. These are too few for a pass.", "A lower arrangement may exist. A fragment that is no step's reactant has seldom had such a start.", "Of 161 random states and tops on covered faces, a search twice as long from another seed found one lower by over 0.1 eV for 29 (18%), by 1.12 eV at most, and only a higher one for 25. It found one for 1 of the 2 that had none.", "In 14 random cases with no spin in the narrower cells, VASP's r²SCAN+rVV10 gave the saddles' heights over their two ends within 0.008 eV of this program's on average (1.0% of their mean size), and 0.04 eV at worst."], "search": "The learned potential PET-MAD relaxed 72 starts, and then 32 changes to the lowest. Some were set aside, as it bonded to a spectator (8 starts); it broke up (1 start). Another learned potential relaxed the lowest again. DFT relaxed 5 of the proposed structures.", "reaction": "SiH4(g) + HCl(g) → SiH2Cl* + 1.5 H2(g)", "its_energy_eV": {"covered": {"rev-vdW-DF2": -2.39, "r²SCAN+rVV10": -2.57, "optB88-vdW": -2.29, "RPBE": -1.51, "range": "1.06 eV, 48% of their mean size (0.28 eV without RPBE)", "signs": "agree"}, "clean": {"rev-vdW-DF2": -2.23, "r²SCAN+rVV10": -2.38, "optB88-vdW": -2.14, "RPBE": -1.51}}, "rise_from_the_clean_face_eV": {"rev-vdW-DF2": -0.16, "r²SCAN+rVV10": -0.19, "optB88-vdW": -0.15, "RPBE": 0.0, "range": "0.19 eV, 152% of their mean size (0.04 eV without RPBE)", "signs": "too near zero to tell"}, "in_rev-vdW-DF2": {"bonded": "Si to 2 Ru and 1 Si; H to 1 Ru", "bonded_on_the_clean_face": "Si to 2 Ru; H to 1 Ru", "bonds_to_the_slab_Å": {"Si1–Ru(s)": [2.36, 2.51], "Si1–Si(s)": [2.85], "H3–Ru(s)": [1.7]}, "own_bonds_Å": {"Si1–H2": 1.5, "Si1–H3": 1.79, "Si1–Cl4": 2.12}, "bader_charge_e": -0.03, "bader_charges_e": {"Si1": 1.76, "H2": -0.65, "H3": -0.39, "Cl4": -0.75}, "work_function_eV": {"the_layer_alone": 4.26, "with_it": 4.57}, "wavenumbers_cm-1": "67 95 143 207 292 397 475 633 825 894 1673 2109", "to_the_nearest_spectators_Å": ["H2–H(l) 2.12", "Cl4–H(l) 2.55"], "structure_Å": "Si1 0.00 0.00 1.67; H2 -1.06 0.65 2.51; H3 -0.93 -1.51 1.47; Cl4 1.17 -0.76 3.27; Si(s) -1.64 0.99 -0.43; Ru(s) 0.89 0.92 -0.32; Ru(s) -0.77 -1.45 -0.23; H(l) -1.76 2.63 2.26; H(l) 3.51 -1.07 2.28"}, "run_times": ["a search for a fragment's layers with the learned potential PET-MAD (124 atoms): 1,858 s on 16 vCPUs (AMD EPYC).", "anneals by molecular dynamics, and relaxations with a learned potential, and not DFT (84 atoms): 142 s on one shared H100.", "relaxations with a learned potential, and not DFT, 2 runs (84 to 88 atoms): 1 to 2 s each on one shared H100.", "rev-vdW-DF2 relaxation of a slab in our DFT code, 10 runs (84 to 88 atoms): 58 to 195 s each on 16 vCPUs (AMD EPYC, Intel Xeon).", "rev-vdW-DF2 single point on a slab in our DFT code, with a search for lower electronic states, 4 runs (84 to 88 atoms): 29 to 270 s each on 16 vCPUs (AMD EPYC, Intel Xeon).", "a search for a fragment's poses with the learned potential PET-MAD (68 atoms): 106 s on 16 vCPUs (AMD EPYC).", "a search for a fragment's poses among spectators with the learned potential PET-MAD (88 atoms): 325 s on 16 vCPUs (Intel Xeon).", "r²SCAN+rVV10 single point on a slab in our DFT code, with a search for lower electronic states, 2 runs (84 to 88 atoms): 74 to 82 s each on 16 vCPUs (AMD EPYC).", "optB88-vdW single point on a slab in our DFT code, with a search for lower electronic states, 2 runs (84 to 88 atoms): 29 to 65 s each on 16 vCPUs (AMD EPYC, Intel Xeon).", "RPBE single point on a slab in our DFT code, with a search for lower electronic states, 2 runs (84 to 88 atoms): 23 to 68 s each on 16 vCPUs (AMD EPYC, Intel Xeon).", "rev-vdW-DF2 force constants of an adsorbate by finite differences in our DFT code (88 atoms): 199 s on 16 vCPUs (AMD EPYC)."]}